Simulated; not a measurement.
{"property": "XPS core-level shifts at a defect", "host": "litharge-type SnO", "formula": "SnO", "space_group": "P4/nmm", "defect": "K on a site of Sn next to Y on a site of Sn", "symbol": "K_Sn–Y_Sn(0)", "charge": 0, "series": ["Core-level shifts of K in litharge-type SnO", "Core-level shifts of Y in litharge-type SnO", "Core-level shifts of the host's atoms around a guest on a site of Sn next to Y on a site of Sn in litharge-type SnO"], "method": "Every value is calculated by DFT, and not measured, in the plane-wave PAW program VASP 6.6.1. The cell has 120 sites, on a lattice from r²SCAN in our DFT code, with one mean-value k-point, a cutoff of 410 eV and the PAW files K_sv, O, Sn_d and Y_sv. The start is the lowest state of this charge in an earlier search of many sites, shapes and spins, in r²SCAN and HSE06. Its relaxation is in the meta-GGA r²SCAN, as a closed shell. That state's bonds, charges and core levels are used to choose at most three atoms, within 5.5 Å of the defect. On that structure, r²SCAN, the screened hybrid HSE06 and the GGA PBEsol give each one's binding energy as the difference of two total energies (ΔSCF), without and with a whole core hole. Its electron leaves the cell, the valence electrons relax, and the atoms and the other core electrons are held. The hole has no spin, and there is no spin–orbit coupling. Such an energy holds a constant of the PAW file, so only its shift is given, from a reference in the same supercell. Our own code aligns each cell with the perfect one by its far atoms' core levels, and takes out the potential of a charged defect's images, as Kumagai and Oba's point charges (Phys. Rev. B 89, 195205) in the crystal's calculated static permittivity. Bader charges are from critic2, with the smooth valence density summed in the whole density's basins, so they can differ from all-electron ones. The warm-ups start from neutral atoms' density, which in a charged cell draws a harmless warning from VASP's mixer (BRMIX).", "definitions": "A positive shift is to a higher binding energy. It's that between two peaks of one sample, with one Fermi level, in the limit of few defects. A defect that moves the Fermi level also moves all the peaks together, which isn't counted. A charged defect's own potential is counted, with no screening by free carriers or by a nearby defect of the other sign. The initial-state part is from the Kohn–Sham core level in the ground state, and the screening part is the rest, which is negative where the electrons screen the hole better than at the reference. The final state is the one that an SCF with a closed shell reached, and there are no satellites, widths or intensities. Few atoms lie beside a dilute defect, so a shift doesn't show that its peak could be seen. A small v is a vacancy.", "lab_check": "This method missed its lab check, whose mark was a mean miss of 25%. On 36 shifts of a host's atom with one or two known bonds changed, r²SCAN's mean miss was 0.63 eV, or 56% of the measured shifts' mean size (59% in HSE06 and 52% in PBEsol). Of the 34 that were measured at 0.3 eV or more, it gave 33 the right sign and 1 almost no shift, but it gave the smaller shift of Si–H in silicon the wrong sign. All are lines of O, C, Si, Ge or As, so no metal's line was checked, and none was measured at a lone defect in a bulk crystal. They are of the same bond at a surface, at an interface or in a film, where its strain, screening and charge differ. Our shift was too large in 13 of the 14 where our defect was charged (mostly O–H), and too small in 15 of the 22 where it was neutral. On 6 shifts between two forms of a guest, mostly in heavily doped or implanted samples, r²SCAN's mean miss was 2.55 eV (89%), with every sign right. Most of that miss is from two shifts in SiO₂ between forms of opposite charge, which it made about 2.5 times too large.", "known_error": "In our tests in r²SCAN, a cell about twice as large moved 35 shifts at 16 charged defects by a mean 0.02 eV (1.5% of their mean size) and at most 0.08, and 12 shifts at 6 neutral ones by a mean 0.04 eV (6%) and at most 0.15, at a deep defect in silicon. A cutoff of 600 eV with harder PAW files for the light elements moved 20 shifts by a mean 0.01 eV (0.7%). Like atoms' core levels in the perfect cells differ by up to 0.04 eV, and mostly by under 0.01, so a shift of under 0.1 eV means little. Searching 61 defects again, with three times the random moves, found a lower state at 7 of their 183 stable charges (4%).", "lines": [{"line": "K 2p", "atom": "K1", "which": "the defect's own K", "neighbours_in_r²SCAN": "4 O at 2.61 to 2.66 Å", "Bader_charge_in_r²SCAN_e": 0.8, "against": "the line of K_Sn(-1) in the same crystal", "shift_eV": {"r²SCAN": 0.21, "HSE06": 0.21, "PBEsol": 0.21}, "agreement_between_methods": "The three methods agree on the sign. They span 0.00 eV, or 0% of their mean size.", "parts_in_r²SCAN_eV": {"initial_state": 0.19, "screening": 0.02}, "alignment_and_images_included_in_r²SCAN_eV": 0.1, "reference_sites_in_r²SCAN": [{"neighbours": "4 O at 2.61 to 2.62 Å", "Bader_charge_e": 0.8}]}, {"line": "Y 3d", "atom": "Y2", "which": "the defect's own Y", "neighbours_in_r²SCAN": "4 O at 2.15 to 2.25 Å", "Bader_charge_in_r²SCAN_e": 2.12, "against": "the line of Y_Sn(+1) in the same crystal", "note": "With the hole the lowest empty level lies only 0.18 eV in r²SCAN and 0.12 eV in PBEsol above the highest filled one, at this k-point. So some charge may have fallen towards that hole, or another final state may lie close by, and this shift is less sure. With the hole in the reference the lowest empty level lies only 0.12 eV in r²SCAN and 0.10 eV in PBEsol above the highest filled one, at this k-point. So some charge may have fallen towards that hole, or another final state may lie close by, and this shift is less sure.", "shift_eV": {"r²SCAN": -0.42, "HSE06": -0.42, "PBEsol": -0.39}, "agreement_between_methods": "The three methods agree on the sign. They span 0.03 eV, or 7% of their mean size.", "parts_in_r²SCAN_eV": {"initial_state": -0.49, "screening": 0.07}, "alignment_and_images_included_in_r²SCAN_eV": -0.27, "reference_sites_in_r²SCAN": [{"neighbours": "4 O at 2.20 to 2.21 Å", "Bader_charge_e": 2.12}]}, {"line": "O 1s", "atom": "O3", "which": "the O whose bonds the defect changes most, or one of several such, which is on or near a site of its own, 2.1 Å from the nearest part of the defect", "neighbours_in_r²SCAN": "2 Sn at 2.14 to 2.15 Å, 1 Y at 2.15 Å and 1 K at 2.65 Å", "Bader_charge_in_r²SCAN_e": -1.34, "against": "the line of O in the perfect crystal", "shift_eV": {"r²SCAN": -0.37, "HSE06": -0.37, "PBEsol": -0.34}, "agreement_between_methods": "The three methods agree on the sign. They span 0.03 eV, or 8% of their mean size.", "parts_in_r²SCAN_eV": {"initial_state": -0.68, "screening": 0.31}, "alignment_and_images_included_in_r²SCAN_eV": -0.15, "reference_sites_in_r²SCAN": [{"neighbours": "4 Sn at 2.23 Å", "Bader_charge_e": -1.32}]}], "structure_in_r²SCAN": {"shape": "One K lies on a 4-fold site of Sn, with 4 O at 2.61 to 2.66 Å. One Y lies on a 4-fold site of Sn, with 4 O at 2.15 to 2.25 Å. Those two atoms are 3.70 Å apart.", "largest_force_eV_per_Å": 0.03, "triplet_above_the_closed_shell_at_this_structure_and_k_point_eV": 0.89, "nearest_and_most_shifted_atoms": {"columns": "atom, x, y and z (Å from the defect's middle), Bader charge (e), and initial-state shift (eV; K 2p, O 1s, Sn 3d and Y 3d) from its own site in the perfect crystal, or for one of the defect's own atoms from its reference", "rows": ["K1 -0.960 -0.935 -1.272 +0.80 +0.19", "Y2 0.960 0.935 1.272 +2.12 -0.49", "O3 -0.985 1.130 0.381 -1.34 -0.68", "O4 1.143 -1.007 0.355 -1.34 -0.64", "O5 1.023 2.903 0.206 -1.35 -0.30", "O6 2.921 1.001 0.176 -1.35 -0.28", "O7 -0.971 -3.006 0.318 -1.31 -0.59", "O8 -3.062 -0.909 0.281 -1.31 -0.56", "Sn9 -0.969 2.838 -0.914 +1.31 -0.20", "Sn10 2.867 -0.989 -0.919 +1.31 -0.19", "Sn11 2.866 2.873 -0.984 +1.32 -0.11", "Sn12 -2.855 -2.828 -3.682 +1.30 +0.07", "Sn13 0.941 0.958 -3.693 +1.30 +0.03", "Sn14 0.945 -2.843 -3.709 +1.31 +0.04", "Sn15 -2.901 0.951 -3.730 +1.31 +0.09", "Sn16 -2.863 -2.791 1.326 +1.33 -0.25", "Sn17 -2.904 0.953 1.331 +1.32 -0.26", "Sn18 -0.998 -4.712 -0.953 +1.31 -0.26"]}, "references": {"K_Sn(-1)": "One K lies 0.31 Å from a 4-fold site of Sn, with 4 O at 2.61 to 2.62 Å.", "Y_Sn(+1)": "One Y lies on a 4-fold site of Sn, with 4 O at 2.20 to 2.21 Å."}, "primitive_cell_Å": ["3.8079 0.0000 0.0000", "0.0000 3.8079 0.0000", "0.0000 0.0000 4.9387"], "supercell_matrix": [[-1, -2, 2], [2, 1, 2], [-2, 3, 0]], "nearest_image_Å": 13}, "run_times": ["r²SCAN relaxation in VASP, with core levels and a triplet's single point, 3 runs (120 atoms): 680 to 932 s each on 16 vCPUs (AMD EPYC, Intel Xeon).", "r²SCAN relaxation of the perfect cell in VASP, with core levels (120 atoms): 358 s on 16 vCPUs (Intel Xeon).", "r²SCAN single point in VASP, and its Bader charges in critic2, 4 runs (120 atoms): 297 to 452 s each on 16 vCPUs (AMD EPYC, Intel Xeon).", "r²SCAN single points without a core hole and with each, in VASP, from a semilocal warm-up, 4 runs (120 atoms): 840 to 3,660 s each on 16 vCPUs (AMD EPYC, Intel Xeon).", "HSE06 single point without a core hole, in VASP, from a semilocal warm-up, 4 runs (120 atoms): 1,122 to 1,839 s each on 16 vCPUs (AMD EPYC, Intel Xeon).", "HSE06 single point with a core hole, in VASP, from a semilocal warm-up, 6 runs (120 atoms): 1,335 to 2,507 s each on 16 vCPUs (AMD EPYC, Intel Xeon).", "PBEsol single points without a core hole and with each, in VASP, from a semilocal warm-up, 4 runs (120 atoms): 269 to 1,288 s each on 16 vCPUs (AMD EPYC, Intel Xeon).", "PBEsol single point without a core hole, in VASP, from a semilocal warm-up (120 atoms): 191 s on 16 vCPUs (AMD EPYC)."]}